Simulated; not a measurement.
{"series": "Knocking atoms off bare amorphous HfO₂, then modified (O replaced by 2 Cl: 1 in the cell, or 0.8 per nm²), along the normal", "what_changes": "the kicked atoms", "about": "These values are gathered from the members' own records, and the series may have further members that aren't given here. A pair of members is compared in the methods that have both. The methods disagree on it if two put it in opposite orders, each by more than any stated margin, and it's otherwise too close to tell if one is within that margin. Signs are counted likewise. A percentage is null where the mean size is within the margin. Agreement between methods doesn't show that they're right.", "quantities": [{"quantity": "the least kick that takes it off, in eV", "methods_and_checks": ["Molecular dynamics in r²SCAN in VASP, on few k-points, with each threshold found to within 3%. Where surfaces are compared, each has one site, chosen for its few bonds to the host, and beside a foreign atom if any is. It needn't be the easiest site. A group's atoms all get the same velocity, and the threshold for a recoil of just one of them could be quite different. A sample was searched again in other functionals. Three thresholds in r²SCAN were checked against electron-beam damage. A threshold's largest part is the energy to free an atom, which was checked by 24 elements' cohesive energies, without zero-point or spin–orbit terms. In r²SCAN those are a mean of 0.36 eV (6%) off, and the differences between elements 0.51 eV (25%), of which 94% have the right sign. The three thresholds meet the marks that were set beforehand, and those differences miss theirs, of 20%. Neither check has a surface of this sort, so it's unchecked."], "members": [{"member": "Cl from atom 92, with 2 bonds to Hf", "note": "Its own record lists doubts.", "r²SCAN": 6.97}, {"member": "Hf from atom 81, with 6 bonds to Cl and O", "note": "HfClO₂ leaves. Its own record lists doubts.", "r²SCAN": 18.6}, {"member": "HfCl from atom 72, with 7 bonds to Hf and O", "note": "HfClO leaves. It probably has to squeeze past another atom. Its own record lists doubts.", "r²SCAN": 27.9}, {"member": "HfCl from atom 81, with 6 bonds to Hf and O", "note": "HfClO₂ leaves. Its own record lists doubts.", "r²SCAN": 20.3}]}, {"quantity": "the frozen removal energy, in eV", "methods_and_checks": ["In VASP, on few k-points. The energy to take the kicked atoms far away with every atom frozen, theirs and the slab's, as single points on the r²SCAN structure. The slab and the free atoms are each neutral, and each the lowest that a few starting spins led to. The other methods start from r²SCAN's electronic states, and only rVV10 has long-range dispersion. Nothing relaxes, so it's more than a desorption energy. It can't be measured."], "members": [{"member": "Cl from atom 92, with 2 bonds to Hf", "note": "Its own record lists doubts.", "r²SCAN": 5.77, "r²SCAN+rVV10": 5.9, "PBEsol": 5.9, "RPBE": 5.24, "HSE06": 5.67}, {"member": "Hf from atom 81, with 6 bonds to Cl and O", "note": "Its own record lists doubts.", "r²SCAN": 23.94, "r²SCAN+rVV10": 24.22, "PBEsol": 24.18, "RPBE": 21.83, "HSE06": 23.86}, {"member": "HfCl from atom 72, with 7 bonds to Hf and O", "note": "Its own record lists doubts.", "r²SCAN": 21.64, "r²SCAN+rVV10": 22.11, "PBEsol": 21.33, "RPBE": 18.82, "HSE06": 21.77}, {"member": "HfCl from atom 81, with 6 bonds to Hf and O", "note": "Its own record lists doubts.", "r²SCAN": 20.54, "r²SCAN+rVV10": 20.94, "PBEsol": 20.64, "RPBE": 18.21, "HSE06": 20.31}], "agreement": {"margin": 0.1, "all methods": {"on_each_member's_sign": {"agree": 4, "disagree": 0}, "on_each_pair's_order": {"agree": 6, "disagree": 0}}, "r²SCAN+rVV10 against r²SCAN": {"on_each_member's_sign": {"agree": 4, "disagree": 0}, "on_each_pair's_order": {"agree": 6, "disagree": 0}, "mean_difference": 0.32, "mean_absolute_difference_as_percent_of_the_mean_size": 1.8, "mean_absolute_difference_in_changes_between_members_as_percent_of_their_mean_size": 2.0}, "PBEsol against r²SCAN": {"on_each_member's_sign": {"agree": 4, "disagree": 0}, "on_each_pair's_order": {"agree": 6, "disagree": 0}, "mean_difference": 0.04, "mean_absolute_difference_as_percent_of_the_mean_size": 1.1, "mean_absolute_difference_in_changes_between_members_as_percent_of_their_mean_size": 3.0}, "RPBE against r²SCAN": {"on_each_member's_sign": {"agree": 4, "disagree": 0}, "on_each_pair's_order": {"agree": 6, "disagree": 0}, "mean_difference": -1.95, "mean_absolute_difference_as_percent_of_the_mean_size": 10.8, "mean_absolute_difference_in_changes_between_members_as_percent_of_their_mean_size": 12.7}, "HSE06 against r²SCAN": {"on_each_member's_sign": {"agree": 4, "disagree": 0}, "on_each_pair's_order": {"agree": 6, "disagree": 0}, "mean_difference": -0.07, "mean_absolute_difference_as_percent_of_the_mean_size": 0.8, "mean_absolute_difference_in_changes_between_members_as_percent_of_their_mean_size": 2.0}}}]}